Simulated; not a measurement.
{"formula": "K2Sc2UTe6", "space_group": "C2/m", "property": "effective masses", "method": {"name": "r²SCAN+rVV10 without spin–orbit coupling or phonons, as the bare bands' conductivity masses, averaged over each edge's carriers at 300 K", "program": "The DFT code and BoltzTraP2 26.3.1"}, "notes": ["A carrier's mass is the harmonic mean over directions.", "The distance to the next band is the least at one k-point, among the states within 0.1 eV of the edge.", "The masses are averaged over magnetic domains.", "The moments are held in their order, which a real crystal may have lost at 300 K. Another order, even of nearly the same energy, can halve or double a heavy mass.", "Values are capped at 50 mₑ. A heavier mass is only rough, and the interpolation's noise can make it far too light.", "In reality an actinide's 5f bands are much changed by spin–orbit coupling and by correlation, which are left out, so the figures for any edge that is made of them are only a rough guide.", "The remaining notes are on the crystal's structure and ground state.", "A partly filled 5f shell has several states in r²SCAN, and a calculation can end in one that is up to 0.1 eV per atom above the lowest, with another gap and another ranking of the magnetic orders.", "The ground state's moments on uranium are the spins alone, without the orbital moments that spin–orbit coupling brings. The real moments on uranium, and their order, may be quite different, or they may vanish.", "Spin–orbit coupling, which is left out, splits the 5f bands of uranium, and may change the band gap markedly.", "With moments on an open 5f shell, the gap in r²SCAN+rVV10 was typically one to two thirds of HSE06's in our tests, both without spin–orbit coupling, which may narrow them.", "r²SCAN+rVV10 can choose the wrong magnetic order, or give one to a crystal that really has none."], "caution": "Some of these results are doubtful; see the notes after them.", "structure": {"cell": {"a": 7.424, "b": 12.812, "c": 8.564, "beta": 106.11}, "sites": [["K", "4g", 0, 0.1628, 0], ["Sc", "4h", 0, 0.3327, 0.5], ["U", "2c", 0, 0, 0.5], ["Te", "4i", 0.2823, 0, 0.2965], ["Te", "8j", 0.2404, 0.1707, 0.7043]], "relaxed_in": "r²SCAN+rVV10", "starting_structure": "a calculated one from the Alexandria database"}, "values": {"electron_mass_mₑ": 6.9, "electron_masses_by_direction_mₑ": {"along a": 3.6, "along b": 6.2, "normal to the ab plane": "over 50"}, "electron_density_of_states_mass_mₑ": 7.8, "effective_density_of_conduction_states_at_300_K_per_cm3": 5.5e+20, "distance_to_the_next_conduction_band_of_its_spin_eV": 0.04, "hole_mass_mₑ": 0.76, "hole_masses_by_direction_mₑ": {"along a": 0.38, "along b": 0.83, "normal to the ab plane": 13}, "hole_density_of_states_mass_mₑ": 1.2, "effective_density_of_valence_states_at_300_K_per_cm3": 3.2e+19, "distance_to_the_next_valence_band_of_its_spin_eV": 0.21}, "ground_state": {"method": "r²SCAN+rVV10", "program": "dft", "energy_above_hull_meV_per_atom": 27, "magnetic_order": "antiferromagnetic"}, "repeats": [{"of": "a calculation of effective masses", "report": ["It gave no result. The electrons settled in another state when the bands were calculated."]}], "notes_on_the_results": {"notes": ["Those differ slightly, which adds to the error of any difference between the runs, and can by itself fail a check.", "Electrons: 3.65 mₑ along a, 6.20 along b and 370 normal to the ab plane, with a harmonic mean of 6.85. Their density-of-states mass, with all bands and valleys, is 7.82 mₑ. At the edge's own wavevector, the next band of its spin lies 0.17 eV higher. Among the states within 0.1 eV of the edge, that vertical distance falls to about 0.04 eV.", "The gap of these bands, 0.58 eV, is well under HSE06's, 1.55, so their edges may be other states than the real ones, or have other shapes.", "The magnetic cell is twice as large as the crystal's primitive cell. That folds the bands, so the next band can be the same one, brought from another wavevector."], "on_the_method": {"known_error": "We have no test on magnets or on bands as narrow as its electrons', whose masses depend strongly on the functional, and whose real carriers often hop as small polarons."}}, "run_times": {"this_property": ["r²SCAN+rVV10 single point with band energies, 2 runs (22 atoms, 64 k-points, bands at 46 k-points, spin-polarised): 3.0 min each on 16 vCPUs (Intel Xeon).", "r²SCAN+rVV10 single point with band energies, 6 runs (22 atoms, 64 k-points, spin-polarised): from 4.5 min (bands at 1 k-point) to 20 min (bands at 320 k-points) on 16 vCPUs (Intel Xeon), summing to 75 min.", "BoltzTraP2, band interpolation and Boltzmann transport (22 atoms, 10 bands, 569 irreducible k-points): 6 s on 4 vCPUs (AMD EPYC).", "Together these used 22 vCPU-hours."]}}